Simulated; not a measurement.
{"material": "amorphous Zr₀.₇La₀.₃O₁.₈₅ on GaN", "family": "amorphous insulators on GaN and silicon carbide", "design": {"channel": "GaN", "host": "Zr", "guest": "La", "share": 0.3, "nitrogen": 0}, "what": "one periodic stack of amorphous Zr₀.₇La₀.₃O₁.₈₅ and GaN(0001), with two interfaces", "formula": "Ga120La10Zr24H18N120O72", "method": "Quenched from the melt with the learned potential PET-MAD, and partly relaxed in r²SCAN with the channel's inner planes held. The barriers use this stack's line-up, HSE06 edges for the channel, and dielectric-dependent PBE0 edges for the vibrating glass. The channel is two mirrored halves, whose backs are capped with hydrogen and face each other across a gap.", "check_against_measurements": {"summary": "Barriers for holes were compared with 18 photoemission values from three groups, mostly of simple oxides on GaN. A change of insulator within one group's values was 0.63 eV off, against 1.03 eV for predicting no change, but among the metal oxides alone it was hardly better than predicting no change. Barriers for electrons failed the same check (1.6 eV off, no better than no change), and oxynitrides, the interface's own dipole and the other properties are unchecked.", "properties": {"barrier for holes": {"bar": "missed, with an error in a change of 0.63 eV, where 0.5 was allowed and predicting no change gives 1.03", "least_change_taken_as_resolved": "0.65 eV"}}, "failed": {"barrier for electrons": "an error in a change of 1.63 eV, against a bar of 0.50 and 1.60 for predicting no change"}}, "known_limit": "Against 12 measured cases on GaN and SiC, ten of this method's conduction edges were within about 0.8 eV, as often high as low. MgO's was about 3 eV too low, and that of an oxide of Al and Ti 1.5 eV too high. So a change in the barrier for electrons between insulators was no better than predicting none.", "caveats": ["By our own rule, a cell is partly crystallised if its cations' strongest Bragg peak is over half a perfect crystal's. Glassy ones have 0.15 to 0.4 of it, and some lie between.", "The hybrid's gaps of these glasses can miss those of real films by about 2 eV either way. Silica's is 9.9 eV against a measured 8.9 (Afanas'ev and Stesmans, 2000), and MgO's barriers on GaN are 2.3 eV for holes and 0.1 for electrons, against a measured 1.2 and 2.8 (Supardan and colleagues, 2019)."], "against_photoemission": "This very pair wasn't compared. In the check's ZrO₂ on GaN, the insulator's conduction edge over the channel's valence edge is 0.32 eV below one group's measured value, and the barrier for holes is 0.75 eV above one group's measured value. This design may miss by another amount.", "quench_ps": 13.8, "partly_crystallised": false, "strongest_bragg_peak_of_the_cations": 0.441, "barriers_ev": {"electrons": 1.298, "holes": 1.274}, "r2scan_gap_at_one_k_point_ev": 2.358, "largest_force_left_ev_angstrom": 0.068, "structure_from_learned_potential": {"lattice_angstrom": [[9.567, 5.524, 0.0], [-9.567, 5.524, 0.0], [0.0, 0.0, 44.948]], "sites_fractional": [["Ga", 0.005, 0.501, 0.6248], ["Ga", 0.1684, 0.8335, 0.6237], ["Ga", 0.9986, 0.9988, 0.6254], ["Ga", 0.1698, 0.3348, 0.6248], ["Ga", 0.34, 0.6592, 0.6234], ["Ga", 0.3408, 0.1698, 0.6234], ["Ga", 0.5027, 0.4978, 0.6254], ["Ga", 0.6693, 0.8424, 0.6269], ["Ga", 0.501, 0.0018, 0.6228], ["Ga", 0.6771, 0.34, 0.6233], ["Ga", 0.8346, 0.6693, 0.6242], ["Ga", 0.8376, 0.1702, 0.6223], ["N", 0.173, 0.6665, 0.611], ["N", 0.3344, 0.0008, 0.6093], ["N", 0.169, 0.1662, 0.6115], ["N", 0.337, 0.4943, 0.6091], ["N", 0.5015, 0.8333, 0.6102], ["N", 0.5073, 0.3354, 0.6096], ["N", 0.6663, 0.6711, 0.6121], ["N", 0.8359, 0.0021, 0.6099], ["N", 0.6694, 0.1694, 0.6096], ["N", 0.8417, 0.5062, 0.6096], ["N", 0.0015, 0.8343, 0.61], ["N", 0.0049, 0.3362, 0.6096], ["Ga", 0.1674, 0.6664, 0.5669], ["Ga", 0.3333, 0.0, 0.5661], ["Ga", 0.1666, 0.1665, 0.5672], ["Ga", 0.3338, 0.4988, 0.5662], ["Ga", 0.5007, 0.8331, 0.5667], ["Ga", 0.501, 0.334, 0.5664], ["Ga", 0.6661, 0.6675, 0.5675], ["Ga", 0.8335, 0.9995, 0.5666], ["Ga", 0.6669, 0.1672, 0.5661], ["Ga", 0.8348, 0.5011, 0.5663], ["Ga", 0.0001, 0.8336, 0.5666], ["Ga", 0.0011, 0.3342, 0.5663], ["N", 0.0, 0.5, 0.5522], ["N", 0.1667, 0.8333, 0.5522], ["N", 0.0, 0.0, 0.5522], ["N", 0.1667, 0.3333, 0.5522], ["N", 0.3333, 0.6667, 0.5522], ["N", 0.3333, 0.1667, 0.5522], ["N", 0.5, 0.5, 0.5522], ["N", 0.6667, 0.8333, 0.5522], ["N", 0.5, 0.0, 0.5522], ["N", 0.6667, 0.3333, 0.5522], ["N", 0.8333, 0.6667, 0.5522], ["N", 0.8333, 0.1667, 0.5522], ["Ga", 0.0, 0.5, 0.5087], ["Ga", 0.1667, 0.8333, 0.5087], ["Ga", 0.0, 0.0, 0.5087], ["Ga", 0.1667, 0.3333, 0.5087], ["Ga", 0.3333, 0.6667, 0.5087], ["Ga", 0.3333, 0.1667, 0.5087], ["Ga", 0.5, 0.5, 0.5087], ["Ga", 0.6667, 0.8333, 0.5087], ["Ga", 0.5, 0.0, 0.5087], ["Ga", 0.6667, 0.3333, 0.5087], ["Ga", 0.8333, 0.6667, 0.5087], ["Ga", 0.8333, 0.1667, 0.5087], ["N", 0.1667, 0.6667, 0.4944], ["N", 0.3333, 1.0, 0.4944], ["N", 0.1667, 0.1667, 0.4944], ["N", 0.3333, 0.5, 0.4944], ["N", 0.5, 0.8333, 0.4944], ["N", 0.5, 0.3333, 0.4944], ["N", 0.6667, 0.6667, 0.4944], ["N", 0.8333, 1.0, 0.4944], ["N", 0.6667, 0.1667, 0.4944], ["N", 0.8333, 0.5, 0.4944], ["N", 0.0, 0.8333, 0.4944], ["N", 1.0, 0.3333, 0.4944], ["Ga", 0.1667, 0.6667, 0.4509], ["Ga", 0.3333, 1.0, 0.4509], ["Ga", 0.1667, 0.1667, 0.4509], ["Ga", 0.3333, 0.5, 0.4509], ["Ga", 0.5, 0.8333, 0.4509], ["Ga", 0.5, 0.3333, 0.4509], ["Ga", 0.6667, 0.6667, 0.4509], ["Ga", 0.8333, 1.0, 0.4509], ["Ga", 0.6667, 0.1667, 0.4509], ["Ga", 0.8333, 0.5, 0.4509], ["Ga", 0.0, 0.8333, 0.4509], ["Ga", 1.0, 0.3333, 0.4509], ["N", 0.0, 0.5, 0.4366], ["N", 0.1667, 0.8333, 0.4366], ["N", 0.0, 0.0, 0.4366], ["N", 0.1667, 0.3333, 0.4366], ["N", 0.3333, 0.6667, 0.4366], ["N", 0.3333, 0.1667, 0.4366], ["N", 0.5, 0.5, 0.4366], ["N", 0.6667, 0.8333, 0.4366], ["N", 0.5, 0.0, 0.4366], ["N", 0.6667, 0.3333, 0.4366], ["N", 0.8333, 0.6667, 0.4366], ["N", 0.8333, 0.1667, 0.4366], ["Ga", 0.0, 0.5, 0.3931], ["Ga", 0.1667, 0.8333, 0.3931], ["Ga", 0.0, 0.0, 0.3931], ["Ga", 0.1667, 0.3333, 0.3931], ["Ga", 0.3333, 0.6667, 0.3931], ["Ga", 0.3333, 0.1667, 0.3931], ["Ga", 0.5, 0.5, 0.3931], ["Ga", 0.6667, 0.8333, 0.3931], ["Ga", 0.5, 0.0, 0.3931], ["Ga", 0.6667, 0.3333, 0.3931], ["Ga", 0.8333, 0.6667, 0.3931], ["Ga", 0.8333, 0.1667, 0.3931], ["N", 0.1667, 0.6667, 0.3789], ["N", 0.3333, 1.0, 0.3789], ["N", 0.1667, 0.1667, 0.3789], ["N", 0.3333, 0.5, 0.3789], ["N", 0.5, 0.8333, 0.3789], ["N", 0.5, 0.3333, 0.3789], ["N", 0.6667, 0.6667, 0.3789], ["N", 0.8333, 1.0, 0.3789], ["N", 0.6667, 0.1667, 0.3789], ["N", 0.8333, 0.5, 0.3789], ["N", 0.0, 0.8333, 0.3789], ["N", 1.0, 0.3333, 0.3789], ["H", 0.3333, 1.0, 0.3562], ["H", 0.1667, 0.1667, 0.3562], ["H", 0.3333, 0.5, 0.3562], ["H", 0.5, 0.8333, 0.3562], ["H", 0.6667, 0.6667, 0.3562], ["H", 0.6667, 0.1667, 0.3562], ["H", 0.8333, 0.5, 0.3562], ["H", 0.0, 0.8333, 0.3562], ["H", 1.0, 0.3333, 0.3562], ["Ga", 0.9952, 0.4947, 0.9986], ["Ga", 0.1625, 0.83, 0.9978], ["Ga", 0.0026, 0.0018, 0.0013], ["Ga", 0.1628, 0.329, 0.0013], ["Ga", 0.3294, 0.6628, 0.9993], ["Ga", 0.3322, 0.1684, 0.9989], ["Ga", 0.5, 0.4991, 0.0089], ["Ga", 0.6552, 0.8234, 0.0015], ["Ga", 0.4965, 0.9959, 0.9992], ["Ga", 0.6701, 0.3321, 0.0001], ["Ga", 0.8326, 0.6666, 0.9971], ["Ga", 0.8305, 0.1624, 0.0004], ["N", 0.1618, 0.662, 0.0134], ["N", 0.3294, 0.9999, 0.0128], ["N", 0.1684, 0.1675, 0.0156], ["N", 0.3314, 0.498, 0.0145], ["N", 0.4919, 0.8282, 0.0151], ["N", 0.5021, 0.3316, 0.0143], ["N", 0.6684, 0.6635, 0.0156], ["N", 0.8285, 0.9939, 0.0139], ["N", 0.6631, 0.1627, 0.0141], ["N", 0.8335, 0.501, 0.0135], ["N", 0.9982, 0.8316, 0.0133], ["N", 0.9965, 0.3302, 0.0145], ["Ga", 0.1656, 0.6662, 0.057], ["Ga", 0.3324, 0.9994, 0.0568], ["Ga", 0.1672, 0.1666, 0.0583], ["Ga", 0.3313, 0.5003, 0.0588], ["Ga", 0.4986, 0.8329, 0.0579], ["Ga", 0.5003, 0.3308, 0.0586], ["Ga", 0.6697, 0.6684, 0.0589], ["Ga", 0.8331, 0.9996, 0.0576], ["Ga", 0.666, 0.1656, 0.0575], ["Ga", 0.834, 0.5009, 0.0571], ["Ga", 0.0001, 0.8327, 0.057], ["Ga", 0.999, 0.3333, 0.0578], ["N", 0.0, 0.5, 0.072], ["N", 0.1667, 0.8333, 0.072], ["N", 0.0, 0.0, 0.072], ["N", 0.1667, 0.3333, 0.072], ["N", 0.3333, 0.6667, 0.072], ["N", 0.3333, 0.1667, 0.072], ["N", 0.5, 0.5, 0.072], ["N", 0.6667, 0.8333, 0.072], ["N", 0.5, 0.0, 0.072], ["N", 0.6667, 0.3333, 0.072], ["N", 0.8333, 0.6667, 0.072], ["N", 0.8333, 0.1667, 0.072], ["Ga", 0.0, 0.5, 0.1156], ["Ga", 0.1667, 0.8333, 0.1156], ["Ga", 0.0, 0.0, 0.1156], ["Ga", 0.1667, 0.3333, 0.1156], ["Ga", 0.3333, 0.6667, 0.1156], ["Ga", 0.3333, 0.1667, 0.1156], ["Ga", 0.5, 0.5, 0.1156], ["Ga", 0.6667, 0.8333, 0.1156], ["Ga", 0.5, 0.0, 0.1156], ["Ga", 0.6667, 0.3333, 0.1156], ["Ga", 0.8333, 0.6667, 0.1156], ["Ga", 0.8333, 0.1667, 0.1156], ["N", 0.1667, 0.6667, 0.1298], ["N", 0.3333, 1.0, 0.1298], ["N", 0.1667, 0.1667, 0.1298], ["N", 0.3333, 0.5, 0.1298], ["N", 0.5, 0.8333, 0.1298], ["N", 0.5, 0.3333, 0.1298], ["N", 0.6667, 0.6667, 0.1298], ["N", 0.8333, 1.0, 0.1298], ["N", 0.6667, 0.1667, 0.1298], ["N", 0.8333, 0.5, 0.1298], ["N", 0.0, 0.8333, 0.1298], ["N", 1.0, 0.3333, 0.1298], ["Ga", 0.1667, 0.6667, 0.1733], ["Ga", 0.3333, 1.0, 0.1733], ["Ga", 0.1667, 0.1667, 0.1733], ["Ga", 0.3333, 0.5, 0.1733], ["Ga", 0.5, 0.8333, 0.1733], ["Ga", 0.5, 0.3333, 0.1733], ["Ga", 0.6667, 0.6667, 0.1733], ["Ga", 0.8333, 1.0, 0.1733], ["Ga", 0.6667, 0.1667, 0.1733], ["Ga", 0.8333, 0.5, 0.1733], ["Ga", 0.0, 0.8333, 0.1733], ["Ga", 1.0, 0.3333, 0.1733], ["N", 0.0, 0.5, 0.1876], ["N", 0.1667, 0.8333, 0.1876], ["N", 0.0, 0.0, 0.1876], ["N", 0.1667, 0.3333, 0.1876], ["N", 0.3333, 0.6667, 0.1876], ["N", 0.3333, 0.1667, 0.1876], ["N", 0.5, 0.5, 0.1876], ["N", 0.6667, 0.8333, 0.1876], ["N", 0.5, 0.0, 0.1876], ["N", 0.6667, 0.3333, 0.1876], ["N", 0.8333, 0.6667, 0.1876], ["N", 0.8333, 0.1667, 0.1876], ["Ga", 0.0, 0.5, 0.2311], ["Ga", 0.1667, 0.8333, 0.2311], ["Ga", 0.0, 0.0, 0.2311], ["Ga", 0.1667, 0.3333, 0.2311], ["Ga", 0.3333, 0.6667, 0.2311], ["Ga", 0.3333, 0.1667, 0.2311], ["Ga", 0.5, 0.5, 0.2311], ["Ga", 0.6667, 0.8333, 0.2311], ["Ga", 0.5, 0.0, 0.2311], ["Ga", 0.6667, 0.3333, 0.2311], ["Ga", 0.8333, 0.6667, 0.2311], ["Ga", 0.8333, 0.1667, 0.2311], ["N", 0.1667, 0.6667, 0.2454], ["N", 0.3333, 1.0, 0.2454], ["N", 0.1667, 0.1667, 0.2454], ["N", 0.3333, 0.5, 0.2454], ["N", 0.5, 0.8333, 0.2454], ["N", 0.5, 0.3333, 0.2454], ["N", 0.6667, 0.6667, 0.2454], ["N", 0.8333, 1.0, 0.2454], ["N", 0.6667, 0.1667, 0.2454], ["N", 0.8333, 0.5, 0.2454], ["N", 0.0, 0.8333, 0.2454], ["N", 1.0, 0.3333, 0.2454], ["H", 0.3333, 1.0, 0.2681], ["H", 0.1667, 0.1667, 0.2681], ["H", 0.3333, 0.5, 0.2681], ["H", 0.5, 0.8333, 0.2681], ["H", 0.6667, 0.6667, 0.2681], ["H", 0.6667, 0.1667, 0.2681], ["H", 0.8333, 0.5, 0.2681], ["H", 0.0, 0.8333, 0.2681], ["H", 1.0, 0.3333, 0.2681], ["O", 0.0246, 0.6528, 0.7754], ["O", 0.8268, 0.6688, 0.9564], ["O", 0.3243, 0.6951, 0.7775], ["O", 0.1697, 0.3387, 0.9041], ["La", 0.3346, 0.7939, 0.69], ["La", 0.6935, 0.5418, 0.8457], ["O", 0.6804, 0.3342, 0.9589], ["La", 0.7057, 0.2507, 0.7557], ["O", 0.4569, 0.3762, 0.8378], ["O", 0.2932, 0.6011, 0.7226], ["O", 0.22, 0.8144, 0.7343], ["Zr", 0.6705, 0.0506, 0.6909], ["O", 0.2116, 0.2706, 0.7906], ["O", 0.948, 0.3986, 0.9009], ["O", 0.6259, 0.7822, 0.9624], ["O", 0.8414, 0.188, 0.6636], ["O", 0.7463, 0.1021, 0.9027], ["O", 0.943, 0.0678, 0.7835], ["Zr", 0.3165, 0.3549, 0.869], ["O", 0.3628, 0.1708, 0.6651], ["Zr", 0.5064, 0.7356, 0.7516], ["Zr", 0.7753, 0.8416, 0.801], ["O", 0.6103, 0.8683, 0.7865], ["O", 0.6576, 0.7314, 0.8356], ["O", 0.5562, 0.8922, 0.7212], ["O", 0.8355, 0.1665, 0.7205], ["Zr", 0.5319, 0.3055, 0.6902], ["O", 0.9561, 0.7206, 0.7186], ["O", 0.8295, 0.6663, 0.6655], ["O", 0.3996, 0.6705, 0.8358], ["La", 0.7946, 0.8079, 0.7012], ["O", 0.5972, 0.3768, 0.7791], ["O", 0.887, 0.5034, 0.842], ["La", 0.7964, 0.9328, 0.9368], ["O", 0.611, 0.2356, 0.9043], ["O", 0.4399, 0.5375, 0.7753], ["O", 0.19, 0.1477, 0.8454], ["O", 0.0698, 0.8069, 0.8636], ["O", 0.7075, 0.7235, 0.7599], ["Zr", 0.131, 0.5809, 0.7517], ["Zr", 0.199, 0.0046, 0.8754], ["Zr", 0.3485, 0.4768, 0.6949], ["O", 0.1792, 0.3883, 0.8414], ["O", 0.4217, 0.3563, 0.7212], ["Zr", 0.0417, 0.7118, 0.822], ["O", 0.4675, 0.8413, 0.8994], ["O", 0.3365, 0.2307, 0.8988], ["O", 0.1665, 0.349, 0.6663], ["O", 0.0225, 0.035, 0.961], ["O", 0.9123, 0.2329, 0.8436], ["O", 0.5287, 0.1012, 0.7853], ["Zr", 0.8775, 0.5502, 0.6926], ["O", 0.5054, 0.0008, 0.6638], ["O", 0.7454, 0.5409, 0.8962], ["Zr", 0.7878, 0.0329, 0.8649], ["O", 0.9015, 0.9868, 0.8364], ["O", 0.6859, 0.8898, 0.6676], ["Zr", 0.9932, 0.3182, 0.6932], ["O", 0.4727, 0.5394, 0.8874], ["Zr", 0.1001, 0.1601, 0.7526], ["Zr", 0.5252, 0.7294, 0.8708], ["O", 0.4755, 0.9624, 0.9594], ["La", 0.3811, 0.1875, 0.8014], ["Zr", 0.5093, 0.0439, 0.8855], ["La", 0.4248, 0.8928, 0.8105], ["Zr", 0.5813, 0.5031, 0.7502], ["O", 0.1876, 0.8935, 0.8007], ["O", 0.3429, 0.2179, 0.9591], ["Zr", 0.2858, 0.5196, 0.804], ["O", 0.7023, 0.4584, 0.7203], ["O", 0.5986, 0.9689, 0.8507], ["La", 0.5631, 0.4061, 0.9262], ["O", 0.5424, 0.6289, 0.7165], ["O", 0.7285, 0.854, 0.8878], ["O", 0.2952, 0.6352, 0.9582], ["O", 0.868, 0.7241, 0.8098], ["O", 0.1471, 0.6083, 0.8311], ["O", 0.9885, 0.984, 0.6666], ["O", 0.001, 0.4922, 0.6668], ["Zr", 0.1773, 0.1833, 0.9339], ["O", 0.3973, 0.0522, 0.8506], ["Zr", 0.0501, 0.1804, 0.8213], ["Zr", 0.1382, 0.4739, 0.9315], ["O", 0.7019, 0.3728, 0.6644], ["Zr", 0.7871, 0.2728, 0.9306], ["Zr", 0.0898, 0.85, 0.756], ["O", 0.975, 0.4604, 0.9567], ["Zr", 0.3267, 0.8166, 0.9348], ["O", 0.1737, 0.6435, 0.9078], ["O", 0.9949, 0.9642, 0.7322], ["O", 0.141, 0.3032, 0.7206], ["O", 0.2287, 0.0778, 0.7553], ["O", 0.3187, 0.9664, 0.9057], ["O", 0.1014, 0.4339, 0.7807], ["La", 0.967, 0.6784, 0.919], ["O", 0.1561, 0.8057, 0.9568], ["O", 0.0675, 0.0132, 0.9049], ["O", 0.1758, 0.8392, 0.6647], ["O", 0.3609, 0.6321, 0.6639], ["La", 0.1688, 0.0099, 0.6914], ["O", 0.9697, 0.4557, 0.7226], ["O", 0.5804, 0.1703, 0.7128], ["Zr", 0.0139, 0.4403, 0.8568], ["O", 0.4852, 0.4584, 0.6661], ["O", 0.1619, 0.3344, 0.9604], ["O", 0.8205, 0.1531, 0.9592]]}, "structure_after_r2scan": {"lattice_angstrom": [[9.567, 5.524, 0.0], [-9.567, 5.524, 0.0], [0.0, 0.0, 44.948]], "sites_fractional": [["Ga", 0.0037, 0.5008, 0.6247], ["Ga", 0.1675, 0.8328, 0.6237], ["Ga", 0.9984, 0.9988, 0.6253], ["Ga", 0.1688, 0.3351, 0.6249], ["Ga", 0.3393, 0.6596, 0.6237], ["Ga", 0.3396, 0.1691, 0.6236], ["Ga", 0.5013, 0.4974, 0.6254], ["Ga", 0.6689, 0.8426, 0.6268], ["Ga", 0.5003, 0.0012, 0.6228], ["Ga", 0.6759, 0.3396, 0.6234], ["Ga", 0.8339, 0.6691, 0.6243], ["Ga", 0.8372, 0.1699, 0.6225], ["N", 0.1723, 0.6662, 0.6109], ["N", 0.3337, 0.0005, 0.6093], ["N", 0.1688, 0.1668, 0.6114], ["N", 0.3363, 0.4948, 0.6091], ["N", 0.5011, 0.8331, 0.6101], ["N", 0.5062, 0.3349, 0.6097], ["N", 0.6656, 0.6709, 0.612], ["N", 0.8358, 0.0024, 0.6098], ["N", 0.669, 0.1692, 0.6097], ["N", 0.8404, 0.506, 0.6095], ["N", 0.001, 0.834, 0.6099], ["N", 0.004, 0.3362, 0.6095], ["Ga", 0.1674, 0.6665, 0.567], ["Ga", 0.3332, 0.0001, 0.5663], ["Ga", 0.1666, 0.1667, 0.5673], ["Ga", 0.3337, 0.4989, 0.5663], ["Ga", 0.5006, 0.833, 0.5668], ["Ga", 0.5008, 0.3339, 0.5665], ["Ga", 0.6661, 0.6675, 0.5676], ["Ga", 0.8335, 0.9997, 0.5666], ["Ga", 0.6669, 0.1672, 0.5663], ["Ga", 0.8347, 0.5012, 0.5664], ["Ga", 0.0, 0.8335, 0.5667], ["Ga", 0.001, 0.3342, 0.5664], ["N", 0.0, 0.5, 0.5522], ["N", 0.1667, 0.8333, 0.5522], ["N", 0.0, 0.0, 0.5522], ["N", 0.1667, 0.3333, 0.5522], ["N", 0.3333, 0.6667, 0.5522], ["N", 0.3333, 0.1667, 0.5522], ["N", 0.5, 0.5, 0.5522], ["N", 0.6667, 0.8333, 0.5522], ["N", 0.5, 0.0, 0.5522], ["N", 0.6667, 0.3333, 0.5522], ["N", 0.8333, 0.6667, 0.5522], ["N", 0.8333, 0.1667, 0.5522], ["Ga", 0.0, 0.5, 0.5087], ["Ga", 0.1667, 0.8333, 0.5087], ["Ga", 0.0, 0.0, 0.5087], ["Ga", 0.1667, 0.3333, 0.5087], ["Ga", 0.3333, 0.6667, 0.5087], ["Ga", 0.3333, 0.1667, 0.5087], ["Ga", 0.5, 0.5, 0.5087], ["Ga", 0.6667, 0.8333, 0.5087], ["Ga", 0.5, 0.0, 0.5087], ["Ga", 0.6667, 0.3333, 0.5087], ["Ga", 0.8333, 0.6667, 0.5087], ["Ga", 0.8333, 0.1667, 0.5087], ["N", 0.1667, 0.6667, 0.4944], ["N", 0.3333, 1.0, 0.4944], ["N", 0.1667, 0.1667, 0.4944], ["N", 0.3333, 0.5, 0.4944], ["N", 0.5, 0.8333, 0.4944], ["N", 0.5, 0.3333, 0.4944], ["N", 0.6667, 0.6667, 0.4944], ["N", 0.8333, 1.0, 0.4944], ["N", 0.6667, 0.1667, 0.4944], ["N", 0.8333, 0.5, 0.4944], ["N", 0.0, 0.8333, 0.4944], ["N", 1.0, 0.3333, 0.4944], ["Ga", 0.1667, 0.6667, 0.4509], ["Ga", 0.3333, 1.0, 0.4509], ["Ga", 0.1667, 0.1667, 0.4509], ["Ga", 0.3333, 0.5, 0.4509], ["Ga", 0.5, 0.8333, 0.4509], ["Ga", 0.5, 0.3333, 0.4509], ["Ga", 0.6667, 0.6667, 0.4509], ["Ga", 0.8333, 1.0, 0.4509], ["Ga", 0.6667, 0.1667, 0.4509], ["Ga", 0.8333, 0.5, 0.4509], ["Ga", 0.0, 0.8333, 0.4509], ["Ga", 1.0, 0.3333, 0.4509], ["N", 0.0, 0.5, 0.4366], ["N", 0.1667, 0.8333, 0.4366], ["N", 0.0, 0.0, 0.4366], ["N", 0.1667, 0.3333, 0.4366], ["N", 0.3333, 0.6667, 0.4366], ["N", 0.3333, 0.1667, 0.4366], ["N", 0.5, 0.5, 0.4366], ["N", 0.6667, 0.8333, 0.4366], ["N", 0.5, 0.0, 0.4366], ["N", 0.6667, 0.3333, 0.4366], ["N", 0.8333, 0.6667, 0.4366], ["N", 0.8333, 0.1667, 0.4366], ["Ga", 0.0, 0.5, 0.3931], ["Ga", 0.1667, 0.8333, 0.3931], ["Ga", 0.0, 0.0, 0.3931], ["Ga", 0.1667, 0.3333, 0.3931], ["Ga", 0.3333, 0.6667, 0.3931], ["Ga", 0.3333, 0.1667, 0.3931], ["Ga", 0.5, 0.5, 0.3931], ["Ga", 0.6667, 0.8333, 0.3931], ["Ga", 0.5, 0.0, 0.3931], ["Ga", 0.6667, 0.3333, 0.3931], ["Ga", 0.8333, 0.6667, 0.3931], ["Ga", 0.8333, 0.1667, 0.3931], ["N", 0.1667, 0.6667, 0.3789], ["N", 0.3333, 1.0, 0.3789], ["N", 0.1667, 0.1667, 0.3789], ["N", 0.3333, 0.5, 0.3789], ["N", 0.5, 0.8333, 0.3789], ["N", 0.5, 0.3333, 0.3789], ["N", 0.6667, 0.6667, 0.3789], ["N", 0.8333, 1.0, 0.3789], ["N", 0.6667, 0.1667, 0.3789], ["N", 0.8333, 0.5, 0.3789], ["N", 0.0, 0.8333, 0.3789], ["N", 1.0, 0.3333, 0.3789], ["H", 0.3333, 1.0, 0.3562], ["H", 0.1667, 0.1667, 0.3562], ["H", 0.3333, 0.5, 0.3562], ["H", 0.5, 0.8333, 0.3562], ["H", 0.6667, 0.6667, 0.3562], ["H", 0.6667, 0.1667, 0.3562], ["H", 0.8333, 0.5, 0.3562], ["H", 0.0, 0.8333, 0.3562], ["H", 1.0, 0.3333, 0.3562], ["Ga", 0.9945, 0.4961, 0.9984], ["Ga", 0.1618, 0.8316, 0.9979], ["Ga", 0.0019, 0.0037, 0.0008], ["Ga", 0.1618, 0.3307, 0.0011], ["Ga", 0.329, 0.6647, 0.999], ["Ga", 0.332, 0.1708, 0.9986], ["Ga", 0.4993, 0.5005, 0.0084], ["Ga", 0.6555, 0.8255, 0.001], ["Ga", 0.496, 0.9978, 0.9989], ["Ga", 0.6693, 0.3337, 0.9996], ["Ga", 0.8316, 0.6674, 0.9969], ["Ga", 0.8298, 0.1646, 0.0001], ["N", 0.1614, 0.6635, 0.0133], ["N", 0.3291, 0.0018, 0.0127], ["N", 0.168, 0.1693, 0.0154], ["N", 0.3308, 0.4996, 0.0144], ["N", 0.4918, 0.8299, 0.0149], ["N", 0.5017, 0.3332, 0.0142], ["N", 0.6677, 0.6651, 0.0155], ["N", 0.8284, 0.9963, 0.0137], ["N", 0.6627, 0.1646, 0.014], ["N", 0.8328, 0.502, 0.0135], ["N", 0.9974, 0.8333, 0.0132], ["N", 0.9959, 0.3318, 0.0145], ["Ga", 0.1654, 0.6663, 0.0568], ["Ga", 0.3323, 0.9997, 0.0566], ["Ga", 0.1671, 0.1668, 0.058], ["Ga", 0.3311, 0.5005, 0.0586], ["Ga", 0.4985, 0.8331, 0.0577], ["Ga", 0.5003, 0.331, 0.0584], ["Ga", 0.6697, 0.6686, 0.0587], ["Ga", 0.8331, 1.0, 0.0573], ["Ga", 0.6659, 0.1658, 0.0573], ["Ga", 0.834, 0.501, 0.0569], ["Ga", 1.0, 0.833, 0.0568], ["Ga", 0.9988, 0.3335, 0.0576], ["N", 0.0, 0.5, 0.072], ["N", 0.1667, 0.8333, 0.072], ["N", 0.0, 0.0, 0.072], ["N", 0.1667, 0.3333, 0.072], ["N", 0.3333, 0.6667, 0.072], ["N", 0.3333, 0.1667, 0.072], ["N", 0.5, 0.5, 0.072], ["N", 0.6667, 0.8333, 0.072], ["N", 0.5, 0.0, 0.072], ["N", 0.6667, 0.3333, 0.072], ["N", 0.8333, 0.6667, 0.072], ["N", 0.8333, 0.1667, 0.072], ["Ga", 0.0, 0.5, 0.1156], ["Ga", 0.1667, 0.8333, 0.1156], ["Ga", 0.0, 0.0, 0.1156], ["Ga", 0.1667, 0.3333, 0.1156], ["Ga", 0.3333, 0.6667, 0.1156], ["Ga", 0.3333, 0.1667, 0.1156], ["Ga", 0.5, 0.5, 0.1156], ["Ga", 0.6667, 0.8333, 0.1156], ["Ga", 0.5, 0.0, 0.1156], ["Ga", 0.6667, 0.3333, 0.1156], ["Ga", 0.8333, 0.6667, 0.1156], ["Ga", 0.8333, 0.1667, 0.1156], ["N", 0.1667, 0.6667, 0.1298], ["N", 0.3333, 1.0, 0.1298], ["N", 0.1667, 0.1667, 0.1298], ["N", 0.3333, 0.5, 0.1298], ["N", 0.5, 0.8333, 0.1298], ["N", 0.5, 0.3333, 0.1298], ["N", 0.6667, 0.6667, 0.1298], ["N", 0.8333, 1.0, 0.1298], ["N", 0.6667, 0.1667, 0.1298], ["N", 0.8333, 0.5, 0.1298], ["N", 0.0, 0.8333, 0.1298], ["N", 1.0, 0.3333, 0.1298], ["Ga", 0.1667, 0.6667, 0.1733], ["Ga", 0.3333, 1.0, 0.1733], ["Ga", 0.1667, 0.1667, 0.1733], ["Ga", 0.3333, 0.5, 0.1733], ["Ga", 0.5, 0.8333, 0.1733], ["Ga", 0.5, 0.3333, 0.1733], ["Ga", 0.6667, 0.6667, 0.1733], ["Ga", 0.8333, 1.0, 0.1733], ["Ga", 0.6667, 0.1667, 0.1733], ["Ga", 0.8333, 0.5, 0.1733], ["Ga", 0.0, 0.8333, 0.1733], ["Ga", 1.0, 0.3333, 0.1733], ["N", 0.0, 0.5, 0.1876], ["N", 0.1667, 0.8333, 0.1876], ["N", 0.0, 0.0, 0.1876], ["N", 0.1667, 0.3333, 0.1876], ["N", 0.3333, 0.6667, 0.1876], ["N", 0.3333, 0.1667, 0.1876], ["N", 0.5, 0.5, 0.1876], ["N", 0.6667, 0.8333, 0.1876], ["N", 0.5, 0.0, 0.1876], ["N", 0.6667, 0.3333, 0.1876], ["N", 0.8333, 0.6667, 0.1876], ["N", 0.8333, 0.1667, 0.1876], ["Ga", 0.0, 0.5, 0.2311], ["Ga", 0.1667, 0.8333, 0.2311], ["Ga", 0.0, 0.0, 0.2311], ["Ga", 0.1667, 0.3333, 0.2311], ["Ga", 0.3333, 0.6667, 0.2311], ["Ga", 0.3333, 0.1667, 0.2311], ["Ga", 0.5, 0.5, 0.2311], ["Ga", 0.6667, 0.8333, 0.2311], ["Ga", 0.5, 0.0, 0.2311], ["Ga", 0.6667, 0.3333, 0.2311], ["Ga", 0.8333, 0.6667, 0.2311], ["Ga", 0.8333, 0.1667, 0.2311], ["N", 0.1667, 0.6667, 0.2454], ["N", 0.3333, 1.0, 0.2454], ["N", 0.1667, 0.1667, 0.2454], ["N", 0.3333, 0.5, 0.2454], ["N", 0.5, 0.8333, 0.2454], ["N", 0.5, 0.3333, 0.2454], ["N", 0.6667, 0.6667, 0.2454], ["N", 0.8333, 1.0, 0.2454], ["N", 0.6667, 0.1667, 0.2454], ["N", 0.8333, 0.5, 0.2454], ["N", 0.0, 0.8333, 0.2454], ["N", 1.0, 0.3333, 0.2454], ["H", 0.3333, 1.0, 0.2681], ["H", 0.1667, 0.1667, 0.2681], ["H", 0.3333, 0.5, 0.2681], ["H", 0.5, 0.8333, 0.2681], ["H", 0.6667, 0.6667, 0.2681], ["H", 0.6667, 0.1667, 0.2681], ["H", 0.8333, 0.5, 0.2681], ["H", 0.0, 0.8333, 0.2681], ["H", 1.0, 0.3333, 0.2681], ["O", 0.0232, 0.6557, 0.7759], ["O", 0.822, 0.667, 0.9565], ["O", 0.3226, 0.6922, 0.778], ["O", 0.169, 0.3474, 0.904], ["La", 0.3334, 0.7952, 0.6908], ["La", 0.6857, 0.5481, 0.8446], ["O", 0.6762, 0.3363, 0.9585], ["La", 0.6917, 0.2436, 0.7562], ["O", 0.4444, 0.3924, 0.8352], ["O", 0.2935, 0.6036, 0.7232], ["O", 0.2168, 0.8164, 0.7346], ["Zr", 0.6693, 0.0527, 0.6908], ["O", 0.2057, 0.2721, 0.7902], ["O", 0.9451, 0.4061, 0.9005], ["O", 0.6285, 0.7895, 0.9619], ["O", 0.8409, 0.1883, 0.6635], ["O", 0.7467, 0.1086, 0.9023], ["O", 0.9364, 0.0717, 0.7831], ["Zr", 0.3096, 0.3612, 0.8687], ["O", 0.3595, 0.1692, 0.6652], ["Zr", 0.5048, 0.7364, 0.7514], ["Zr", 0.7729, 0.8504, 0.8002], ["O", 0.6058, 0.872, 0.786], ["O", 0.6546, 0.7408, 0.8352], ["O", 0.5577, 0.893, 0.7208], ["O", 0.8328, 0.172, 0.7204], ["Zr", 0.5292, 0.307, 0.69], ["O", 0.9528, 0.7215, 0.7186], ["O", 0.8281, 0.6664, 0.6654], ["O", 0.3932, 0.6659, 0.8361], ["La", 0.791, 0.808, 0.7013], ["O", 0.5937, 0.3776, 0.7791], ["O", 0.8763, 0.5038, 0.8399], ["La", 0.796, 0.9427, 0.9359], ["O", 0.6077, 0.2388, 0.9037], ["O", 0.4386, 0.5359, 0.7744], ["O", 0.1848, 0.1546, 0.8456], ["O", 0.06, 0.8134, 0.8639], ["O", 0.702, 0.7273, 0.7592], ["Zr", 0.1292, 0.5824, 0.7528], ["Zr", 0.1931, 0.0105, 0.8752], ["Zr", 0.3462, 0.4781, 0.6952], ["O", 0.17, 0.3911, 0.8413], ["O", 0.4212, 0.3581, 0.7212], ["Zr", 0.0342, 0.7171, 0.8224], ["O", 0.4616, 0.8451, 0.8992], ["O", 0.3342, 0.2385, 0.8985], ["O", 0.1643, 0.3509, 0.666], ["O", 0.0209, 0.0408, 0.9608], ["O", 0.9028, 0.2355, 0.8427], ["O", 0.5164, 0.0971, 0.7856], ["Zr", 0.8762, 0.5511, 0.6928], ["O", 0.5035, 0.0001, 0.6636], ["O", 0.7438, 0.5448, 0.8953], ["Zr", 0.7812, 0.0365, 0.8642], ["O", 0.8974, 0.9926, 0.8362], ["O", 0.6858, 0.8913, 0.6671], ["Zr", 0.992, 0.3209, 0.6932], ["O", 0.4726, 0.5438, 0.8871], ["Zr", 0.0946, 0.1602, 0.7524], ["Zr", 0.5214, 0.7337, 0.8709], ["O", 0.4756, 0.9688, 0.959], ["La", 0.3729, 0.1884, 0.8016], ["Zr", 0.5024, 0.0476, 0.885], ["La", 0.4148, 0.8885, 0.8108], ["Zr", 0.5815, 0.5057, 0.7499], ["O", 0.1818, 0.8972, 0.801], ["O", 0.3417, 0.2249, 0.9592], ["Zr", 0.2895, 0.5159, 0.8037], ["O", 0.6997, 0.4579, 0.7199], ["O", 0.5897, 0.9709, 0.8507], ["La", 0.5603, 0.4104, 0.925], ["O", 0.5408, 0.6285, 0.7159], ["O", 0.7241, 0.8591, 0.8875], ["O", 0.2957, 0.6406, 0.958], ["O", 0.862, 0.73, 0.8084], ["O", 0.1419, 0.6214, 0.834], ["O", 0.9897, 0.9849, 0.6663], ["O", 0.9967, 0.4917, 0.6664], ["Zr", 0.1767, 0.1909, 0.9338], ["O", 0.3908, 0.0593, 0.8505], ["Zr", 0.0431, 0.1854, 0.821], ["Zr", 0.1354, 0.4799, 0.9314], ["O", 0.6992, 0.372, 0.6643], ["Zr", 0.7843, 0.2774, 0.93], ["Zr", 0.0852, 0.8509, 0.7564], ["O", 0.9725, 0.4644, 0.9567], ["Zr", 0.3242, 0.8219, 0.9348], ["O", 0.1699, 0.6506, 0.9087], ["O", 0.9886, 0.9641, 0.7325], ["O", 0.1399, 0.3051, 0.7203], ["O", 0.2236, 0.0787, 0.755], ["O", 0.3125, 0.9697, 0.9054], ["O", 0.1006, 0.4375, 0.7821], ["La", 0.963, 0.6821, 0.9186], ["O", 0.1549, 0.8113, 0.957], ["O", 0.064, 0.0246, 0.9045], ["O", 0.1729, 0.8356, 0.6647], ["O", 0.3576, 0.6336, 0.6642], ["La", 0.1666, 0.0067, 0.6919], ["O", 0.9732, 0.4615, 0.7225], ["O", 0.5733, 0.1677, 0.7119], ["Zr", 0.0049, 0.4448, 0.8558], ["O", 0.4804, 0.457, 0.6658], ["O", 0.1591, 0.3398, 0.9604], ["O", 0.8182, 0.159, 0.959]]}, "definitions": "The barrier for holes is the channel's valence edge less the insulator's, and that for electrons is the insulator's conduction edge less the channel's. By our own rule, the glass's valence edge passes over one filled level for every 20 anions, which in oxides usually puts it 0.2 to 0.7 eV under the highest, and with nitrogen can put it further. Its conduction edge passes over up to as many empty levels that are spread over fewer than ten atoms.", "run_times": ["r²SCAN and HSE06 on the channel's crystal (4 atoms): 11 s on 16 vCPUs (Intel Xeon).", "melt, quench and vibrations of the glass with PET-MAD, 6 runs (97 atoms): 1,274 to 2,112 s each on 4 vCPUs (AMD EPYC, Intel Xeon).", "r²SCAN relaxation of the glass in the DFT code, 6 runs (97 atoms): 145 to 419 s each on 16 vCPUs (AMD EPYC).", "levels of the glass in the DFT code, once with HSE06 and twice with dielectric-dependent PBE0, 6 runs (97 atoms): 240 to 477 s each on 16 vCPUs (AMD EPYC, Intel Xeon).", "melt and quench of the insulator on the channel with PET-MAD, 10 runs (274 atoms): 848 to 3,714 s each on 16 vCPUs (AMD EPYC).", "r²SCAN relaxation of the stack in the DFT code, 10 runs (364 atoms): 398 to 712 s each on 16 vCPUs (Intel Xeon)."]}